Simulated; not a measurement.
{"formula": "Hf2ZrCo2Pd2As4", "space_group": "Pm", "property": "plasma frequency and Fermi velocity", "method": {"name": "r²SCAN", "program": "The DFT code and BoltzTraP2 26.3.1", "known_error": "In our tests on 28 metals, its plasma frequencies missed the measured ones by 13% in the median and were mostly too high, most of all in the magnets Fe and FeSn, at 1.7 and 2.6 times the measured."}, "notes": ["BoltzTraP2 interpolated the bands from 1138 irreducible k-points. The sums over the Fermi surface are at 300 K, without spin–orbit coupling. The plasma frequency is Drude's, unscreened. All electrons are taken to have one mean free path λ, which isn't calculated. Correlations that make electrons heavier are left out.", "These are the figures of the magnetic order that is given, and can change much with that order.", "The remaining notes are on the crystal's structure and ground state.", "r²SCAN puts the magnetic metals Cr, Fe and Co too low in energy beside many of their compounds, so one that has been made can seem unstable, most of all where that element is among its competing phases.", "r²SCAN can give a metal moments that are too large, or that the real one lacks, and can choose the wrong order."], "caution": "The crystal's structure or ground state is in some doubt; see the notes after the results.", "values": {"plasma_frequency_eV": 1.03, "rms_fermi_velocity_1e5_m_per_s": 1.48, "resistivity_times_mean_free_path_1e-16_ohm_m2": 79.5, "lowest_plasma_frequency_eV": 0.58, "highest_plasma_frequency_eV": 1.31, "resistivity_times_mean_free_path_along_best_axis_1e-16_ohm_m2": 53.8, "resistivity_times_mean_free_path_along_worst_axis_1e-16_ohm_m2": 193}, "structure": {"cell": {"a": 6.495, "b": 3.898, "c": 7.332, "beta": 92.15}, "sites": [["Hf", "1a", 0, 0, 0], ["Hf", "1b", 0.4549, 0.5, 0.5256], ["Zr", "1a", 0.5106, 0, 0.1389], ["Co", "1a", 0.6081, 0, 0.7755], ["Co", "1b", 0.3486, 0.5, 0.8839], ["Pd", "1a", 0.1268, 0, 0.3935], ["Pd", "1b", 0.8242, 0.5, 0.2641], ["As", "1a", 0.2426, 0, 0.7198], ["As", "1a", 0.7379, 0, 0.4775], ["As", "1b", 0.2262, 0.5, 0.188], ["As", "1b", 0.7183, 0.5, 0.9156]], "relaxed_in": "r²SCAN", "starting_structure": "a calculated one from the Open Quantum Materials Database"}, "ground_state": {"method": "r²SCAN", "program": "dft", "energy_above_hull_meV_per_atom": 44, "magnetic_order": "antiferromagnetic", "kind_of_order_is_decided_in_this_method": false}, "notes_on_the_results": {"notes": ["The plasma frequency is 1.31 eV along b, 1.05 at 8° from a and 0.58 at 8° from the normal to the ab plane, with a root mean square of 1.03. On their own k-mesh, these sums have 0.31 states per eV and atom at the Fermi level.", "The resistivity times λ is 53.8 × 10⁻¹⁶ Ω m² along b, 71.6 at 4° from a and 193 at 4° from the normal to the ab plane, with a harmonic mean of 79.5.", "The remaining notes are on the crystal's structure and ground state.", "The magnetic order is undecided, since the lowest states are too close to rank with confidence."]}, "run_times": {"this_property": ["r²SCAN single point with band energies, 10 runs (22 atoms, 252 k-points, spin-polarised): from 1.9 min (bands at 59 k-points) to 9.4 min (bands at 320 k-points) on 16 vCPUs, summing to 54 min.", "BoltzTraP2, band interpolation and Boltzmann transport, 4 runs (22 atoms): from 3 s (16 bands, 59 irreducible k-points) to 12 s (18 bands, 1,138 irreducible k-points) on 4 vCPUs (AMD EPYC), summing to 24 s.", "Together these used 14 vCPU-hours."]}}